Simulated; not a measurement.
{"formula": "VIrAl2", "space_group": "Fm-3m", "property": "Bader charges", "method": {"name": "r²SCAN, with Bader's analysis of the density", "program": "our DFT code", "known_error": "In our tests on over 100 crystals, our DFT code's and VASP's mean charges of an element differed by 0.01 e in the median, and by about 0.3 e at most, in perchlorates, where our DFT code's match a calculation with all the electrons."}, "notes": ["A Bader charge is not an oxidation state: in a salt it's usually smaller, and in an alloy it also counts how the atoms share the space.", "Our own script averages the atoms' charges, and gives any maximum of the density on a bond between two like atoms of a non-metal or metalloid to those atoms.", "Electrons between the atoms, as in an electride, count as an atom's unless the density has a maximum there.", "The values leave out spin–orbit coupling.", "The remaining notes are on the crystal's structure and ground state.", "r²SCAN can give a metal moments that are too large, or that the real one lacks, and can choose the wrong order."], "values": {"mean_charges_e": {"V": 0.52, "Ir": -4.19, "Al": 1.84}, "mean_basin_volumes_Å3": {"V": 12.2, "Ir": 31.4, "Al": 6.1}}, "structure": {"cell": {"a": 6.069}, "sites": [["V", "4a", 0, 0, 0], ["Ir", "4b", 0.5, 0.5, 0.5], ["Al", "8c", 0.25, 0.25, 0.25]], "relaxed_in": "r²SCAN", "starting_structure": "a calculated one from the Alexandria database"}, "ground_state": {"method": "r²SCAN", "program": "our DFT code", "energy_above_hull_meV_per_atom": 0, "magnetic_order": "ferromagnetic"}, "run_times": {"this_property": ["Our DFT code, r²SCAN single point with Bader charges (4 atoms, 16×16×16 k-mesh, spin-polarised): 25 s on 4 vCPUs (AMD EPYC)."]}}